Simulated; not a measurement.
{"material": "amorphous Hf₈₃Sr₁₇ oxynitride with 43% N", "family": "amorphous high-κ oxides", "design": {"base": "Hf", "second": "Sr", "second_percent": 17, "third": null, "third_percent": 0, "fourth": null, "fourth_percent": 0, "nitrogen": 43}, "nominal_atomic_percent": {"Hf": 33.12, "N": 25.84, "O": 34.26, "Sr": 6.78}, "method": "One cell of this glass, which learned potentials quenched from the melt and DFT then relaxed. One cell's values scatter about the glass's. Springs kept the hot anions from pairing. So fast a quench leaves more disorder than a real glass has, and the composition may really crystallise or unmix. VASP then calculated the cells in r²SCAN+rVV10 at one k-point, without spin. A cell counts as relaxed if no force is over 0.15 eV/Å. A learned potential proposes how the ions follow a strain or a field, and directions in which it slides are pinned. That can leave one cell's modulus a fifth too high. The moduli are Voigt's averages, an upper bound. Neighbours are counted within 1.32 times the cation's usual distance to its three nearest anions, and their means are over the cations. The mean bond length averages each kind of bond's median. The formation energy is from the elements' crystals and molecules, whose runs had their own cutoff and k-meshes, with no correction. The electrons' responses are plain r²SCAN's. The spectrum is of independent electrons on a finer mesh, with the empty bands raised by HSE06's shift. Tauc's line is fitted where α is 30,000 to 200,000 per cm, and no gap is given where it ends well below the cells' lowest transitions. The index is at 633 nm, from ε∞ in a finite field, with that spectrum's dispersion.", "check_against_measurements": {"summary": "Against measurements on dense films and bulk glasses of oxides and oxynitrides, this method's mean error, and its root-mean-square error in a change, were: density 1% low and 5% (45 cases); Young's modulus 18% low and 21% (29 cases); index 1% high and 3% (34 cases); dielectric constant κ 3% low and 37% (76 cases); Tauc gap 13% low and 23% (31 cases, and 1 with no value). Over amorphous materials of all sorts, they were 1% high and 2% for 50 bond lengths, and 1% high and 13% for 53 coordination numbers. No formation energy or thermal conductivity was compared.", "properties": {"density": {"bar": "met", "least_change_taken_as_resolved": "12%"}, "Young's modulus": {"bar": "missed, with an error in a change of 21% (23% among films), against a bar of 11% and 64% for predicting no change", "least_change_taken_as_resolved": "26%"}, "refractive index": {"bar": "missed, with an error in a change of 4.1% among films, against a bar of 3.5% and 19% for predicting no change", "least_change_taken_as_resolved": "7%"}, "dielectric constant κ": {"bar": "missed, with an error in a change of 37% (45% among films), against a bar of 15% and 90% for predicting no change", "least_change_taken_as_resolved": "57%"}, "Tauc gap": {"bar": "missed, with an error in a change of 23%, against a bar of 9% and 39% for predicting no change", "least_change_taken_as_resolved": "26%"}, "mean bond length": {"bar": "missed, with an error in a change of 2.7% among films, against a bar of 2% and 22% for predicting no change", "least_change_taken_as_resolved": "4%"}, "mean coordination number": {"bar": "missed, with an error in a change of 13% (15% among films), against a bar of 10% and 69% for predicting no change", "least_change_taken_as_resolved": "17%"}}}, "atoms_in_the_cell": {"Hf": 33, "N": 26, "O": 34, "Sr": 7}, "density_g_per_cm3": 8.934, "youngs_modulus_gpa": 129.937, "mean_coordination": 5.95, "mean_bond_length_angstrom": 2.207, "formation_energy_ev_per_atom": -2.774, "bulk_modulus_gpa": 118.316, "shear_modulus_gpa": 49.332, "failures": [], "structure_from_the_learned_potential": {"cubic_cell_side_angstrom": 11.125, "positions_angstrom": {"Hf": [[5.412, 9.596, 2.819], [10.07, 7.596, 9.956], [6.225, 7.268, 0.587], [1.924, 7.317, 7.31], [10.649, 10.531, 0.497], [1.905, 10.447, 6.223], [9.8, 2.112, 8.957], [6.6, 1.385, 8.834], [8.411, 0.842, 2.251], [8.317, 8.778, 1.929], [10.53, 6.592, 1.92], [3.336, 2.379, 3.82], [2.047, 0.272, 9.943], [4.812, 7.638, 5.713], [4.869, 0.336, 0.278], [4.535, 10.061, 8.363], [9.04, 3.598, 3.815], [10.94, 0.807, 4.159], [7.992, 6.486, 4.465], [3.116, 4.586, 6.091], [3.927, 1.699, 6.99], [0.863, 2.714, 6.66], [6.385, 3.824, 2.24], [2.196, 7.994, 4.046], [0.592, 5.119, 4.246], [10.265, 10.378, 8.396], [10.4, 5.5, 7.099], [2.389, 10.726, 2.563], [4.715, 6.922, 8.907], [7.543, 7.358, 7.861], [10.333, 8.683, 5.098], [7.535, 9.741, 10.17], [0.509, 4.731, 9.798]], "N": [[2.339, 4.092, 4.012], [8.839, 8.789, 8.765], [4.365, 0.232, 2.441], [1.133, 9.93, 4.122], [6.046, 9.359, 0.9], [8.586, 10.522, 0.654], [2.622, 3.239, 7.598], [3.731, 6.211, 7.171], [10.446, 0.629, 2.205], [9.435, 5.169, 5.309], [10.735, 3.739, 8.0], [9.438, 7.741, 3.413], [8.288, 7.427, 0.327], [10.348, 4.665, 2.665], [8.499, 0.346, 8.778], [3.014, 8.761, 5.975], [0.506, 6.565, 8.672], [2.78, 0.085, 8.021], [8.031, 2.782, 1.888], [1.231, 6.644, 2.762], [2.338, 1.221, 5.49], [1.148, 5.037, 6.271], [5.532, 0.357, 7.193], [7.204, 4.639, 3.878], [5.893, 10.771, 9.707], [11.085, 0.673, 10.015]], "O": [[10.593, 8.491, 0.922], [3.378, 8.8, 2.563], [6.17, 5.182, 0.84], [10.255, 3.359, 10.513], [4.516, 3.049, 5.447], [7.976, 2.995, 8.666], [5.92, 1.969, 10.806], [6.728, 7.541, 2.708], [3.172, 1.54, 10.886], [1.983, 4.396, 11.024], [3.587, 10.119, 10.393], [1.597, 10.45, 0.787], [3.073, 8.23, 8.747], [8.814, 1.545, 4.2], [5.668, 9.148, 4.784], [3.768, 6.625, 4.31], [4.268, 6.664, 10.868], [10.615, 5.906, 11.09], [9.798, 10.564, 5.172], [4.484, 3.225, 2.365], [0.331, 9.336, 6.972], [5.564, 8.399, 7.544], [0.69, 7.269, 5.384], [11.0, 2.812, 4.771], [1.723, 1.464, 2.905], [10.931, 1.067, 7.336], [8.977, 6.105, 8.577], [8.791, 7.874, 6.141], [7.38, 10.388, 3.135], [6.621, 6.563, 5.982], [5.266, 2.821, 8.164], [0.208, 9.249, 9.783], [6.402, 7.94, 9.724], [6.304, 5.717, 8.541]], "Sr": [[2.267, 8.17, 11.095], [3.356, 5.419, 2.058], [4.16, 3.626, 10.115], [6.67, 4.129, 6.704], [0.477, 2.829, 1.324], [8.114, 4.648, 10.474], [7.371, 10.752, 5.627]]}}, "structure_relaxed_by_dft": {"cubic_cell_side_angstrom": 11.127, "positions_angstrom": {"Hf": [[5.422, 9.606, 2.815], [10.059, 7.584, 9.939], [6.217, 7.25, 0.592], [1.89, 7.314, 7.299], [10.664, 10.521, 0.484], [1.876, 10.45, 6.233], [9.803, 2.117, 8.942], [6.617, 1.391, 8.833], [8.417, 0.841, 2.233], [8.324, 8.769, 1.919], [10.53, 6.582, 1.892], [3.331, 2.388, 3.844], [2.067, 0.278, 9.929], [4.805, 7.629, 5.716], [4.866, 0.374, 0.283], [4.54, 10.047, 8.367], [9.045, 3.605, 3.804], [10.939, 0.816, 4.161], [7.948, 6.497, 4.45], [3.114, 4.596, 6.112], [3.919, 1.708, 7.018], [0.864, 2.713, 6.631], [6.385, 3.788, 2.224], [2.199, 8.017, 4.034], [0.595, 5.146, 4.248], [10.278, 10.378, 8.385], [10.374, 5.498, 7.095], [2.392, 10.737, 2.553], [4.703, 6.933, 8.92], [7.536, 7.365, 7.862], [10.331, 8.669, 5.091], [7.509, 9.745, 10.176], [0.53, 4.714, 9.775]], "N": [[2.34, 4.103, 4.038], [8.82, 8.79, 8.777], [4.369, 0.243, 2.443], [1.139, 9.933, 4.123], [6.1, 9.365, 0.914], [8.603, 10.521, 0.636], [2.6, 3.233, 7.642], [3.734, 6.222, 7.173], [10.459, 0.614, 2.2], [9.424, 5.187, 5.29], [10.724, 3.732, 7.983], [9.44, 7.734, 3.406], [8.283, 7.386, 0.327], [10.363, 4.669, 2.658], [8.502, 0.34, 8.737], [3.018, 8.778, 5.976], [0.485, 6.566, 8.668], [2.797, 0.068, 8.011], [8.081, 2.804, 1.878], [1.226, 6.649, 2.751], [2.295, 1.259, 5.521], [1.154, 5.073, 6.289], [5.544, 0.359, 7.203], [7.187, 4.649, 3.857], [5.879, 10.805, 9.72], [11.091, 0.636, 9.972]], "O": [[10.562, 8.491, 0.924], [3.377, 8.821, 2.556], [6.178, 5.168, 0.842], [10.31, 3.327, 10.508], [4.504, 3.037, 5.47], [7.98, 3.008, 8.686], [5.95, 1.994, 10.864], [6.728, 7.529, 2.702], [3.187, 1.564, 10.875], [2.001, 4.421, 11.026], [3.588, 10.125, 10.391], [1.602, 10.469, 0.773], [3.062, 8.217, 8.755], [8.839, 1.535, 4.169], [5.683, 9.125, 4.775], [3.749, 6.629, 4.319], [4.265, 6.654, 10.888], [10.623, 5.893, 11.068], [9.824, 10.557, 5.204], [4.469, 3.222, 2.371], [0.344, 9.283, 6.985], [5.566, 8.39, 7.541], [0.695, 7.261, 5.352], [10.986, 2.84, 4.756], [1.723, 1.458, 2.936], [10.952, 1.049, 7.311], [8.963, 6.106, 8.573], [8.758, 7.908, 6.132], [7.392, 10.39, 3.132], [6.612, 6.55, 5.995], [5.252, 2.816, 8.198], [0.198, 9.228, 9.792], [6.356, 7.966, 9.742], [6.291, 5.729, 8.552]], "Sr": [[2.252, 8.162, 11.091], [3.375, 5.431, 2.088], [4.206, 3.667, 10.166], [6.664, 4.133, 6.74], [0.522, 2.847, 1.331], [8.164, 4.63, 10.528], [7.388, 10.719, 5.641]]}}, "run_times": ["melt and quench on the learned potential PET-MAD-S 1.6 (with VASP's single points, to correct its pressure), 6 runs (100 to 103 atoms): 8,200 to 9,541 s each on 4 vCPUs (AMD EPYC).", "r²SCAN+rVV10 relaxation in VASP, 6 runs (100 to 103 atoms): 326 to 2,288 s each on 16 vCPUs (AMD EPYC, Intel Xeon).", "r²SCAN response to a field in VASP, 4 runs (100 to 101 atoms): 987 to 2,360 s each on 16 vCPUs (AMD EPYC, Intel Xeon).", "r²SCAN+rVV10 force constants in VASP, 4 runs (100 to 101 atoms): 622 to 1,404 s each on 16 vCPUs (AMD EPYC, Intel Xeon).", "r²SCAN+rVV10 elastic constants in VASP, 6 runs (100 to 103 atoms): 820 to 1,766 s each on 16 vCPUs (AMD EPYC, Intel Xeon).", "HSE06 levels in VASP, 4 runs (100 to 101 atoms): 348 to 771 s each on 16 vCPUs (AMD EPYC).", "r²SCAN optical spectrum in VASP, 4 runs (100 to 101 atoms): 679 to 1,123 s each on 16 vCPUs (AMD EPYC, Intel Xeon)."]}